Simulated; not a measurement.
{"reaction": "B(NH2)(NMe2)2 → B(NMe2)2 + NH2", "what": "Loss of NH2 from aminobis(dimethylamino)borane as a radical, in the gas", "ligands": {"NH2": "amido", "NMe2": "dimethylamido"}, "about": "Each species is calculated as one uncharged molecule in vacuum, in its lowest form found, whatever its form in a real solid, liquid or vapour. Molecules are chosen to fill series, and some have never been made.", "series": ["Loss of NH2 from M(NH2)(NMe2)2 as a radical, in the gas", "Loss of X from B(NMe2)2X as a radical, in the gas", "Loss of NH2 from B(NH2)Z2 as a radical, in the gas", "Loss of NH2 from B(NH2)ₙ(NMe2)₃₋ₙ as a radical, in the gas"], "method": {"program": "The DFT code, in Gaussian basis sets, with all electrons and scalar relativity (X2C).", "structures": "Shapes, conformers and spins were searched with the learned potential OrbMol-v2. The lowest few of each spin were then relaxed in PBE0-D3(BJ), which also gave the harmonic vibrations. That used x2c-TZVPPall on C and H, and the energies' basis on other atoms.", "energies": "Single points on those structures, each with a search for lower electronic states, in x2c-TZVPPall (quadruple zeta from K on) with added diffuse functions, and with no counterpoise correction. Open shells are unrestricted, and so is a singlet where that lowers it. Each species has the spin that is lowest in ωB97M-V, which is the main method. ωB97M(2) is a double hybrid.", "CCSD(T)": "On restricted Hartree–Fock orbitals, in x2c-TZVPPall, plus MP2's change on going to x2c-QZVPPall with added diffuse functions. Hf to Hg instead have cc-pwCVTZ-PP and cc-pwCVQZ-PP, with core potentials. The valence is correlated, with any shells just under it, and the rest is frozen. It isn't extrapolated to a complete basis.", "thermal_terms": "An ideal gas at 1 bar, of rigid rotors with PBE0-D3(BJ)'s unscaled harmonic vibrations. The entropy of modes under about 100 cm⁻¹ is damped by Grimme's formula. Only one conformer counts, so entropies and free energies of floppy molecules are rough. All the methods share these terms, and the spin–orbit shift.", "charges_and_bond_orders": "Intrinsic charges and spin populations come from the DFT code's own form of intrinsic atomic orbitals, and bond orders are Wiberg–Mayer indices in similar orbitals.", "spin_orbit_coupling": "Only degenerate radicals' first-order lowering is counted, from their PBE0 orbitals, or for a free atom from the DFT code's built-in PBE atom."}, "check_against_measurements": "This reaction counts as unchecked, as the check had too few cases like it. On 36 measured main-group bond enthalpies (nearly all to H, halogens or alkyls, and none of them to Ga or In), ωB97M-V is off by a mean of 10 kJ/mol (3.1%), and passes the marks that were set beforehand.", "check_of_the_search": "Of 139 random reactions that were searched again, with 2.5 times the effort and other random starts, 0 of 263 species and 2 of 32 saddles came out over 4 kJ/mol lower. The largest fall in a barrier was 41 kJ/mol (13%). The reaction enthalpies moved by a mean of 0.1 kJ/mol (0.04%). That leaves out 1 whose repeat hadn't ended.", "products_less_reactants": {"enthalpy_at_298_K_kJ_per_mol": {"ωB97M-V": 523.5, "PBE0-D3(BJ)": 499.0, "r²SCAN-D4": 482.7, "ωB97M(2)": 518.9, "CCSD(T)": 509.2}, "agreement": "The 5 values agree on its sign. They span 41 kJ/mol, or 8% of ωB97M-V's.", "its_parts_kJ_per_mol": {"ωB97M-V electronic energy": 542.3, "spin–orbit shift": 0.0, "PBE0-D3(BJ) zero-point energy": -24.5, "heating to 298 K": 5.8}, "PBE0-D3(BJ)_entropy_at_298_K_J_per_mol_K": 172, "ωB97M-V_Gibbs_energy_at_1_bar_kJ_per_mol": {"298 K": 472, "500 K": 437, "700 K": 402}, "D3(BJ)_dispersion's_part_of_PBE0's_value_kJ_per_mol": 7.7}, "the_broken_bond_in_PBE0-D3(BJ)": {"ligand": "NH2", "distances_Å": {"B–N": 1.427}, "bond_order": 1.17, "relaxed_force_constant_N_per_m": 550, "ligand's_intrinsic_charge_e": -0.13, "ligand's_Bader_charge_e": -0.75, "electronic_energy_to_part_the_unrelaxed_fragments_kJ_per_mol": 537, "their_relaxation_afterwards_kJ_per_mol": {"the rest": -12, "the ligand": -8}}, "ceilings_on_the_rate": {"method": "A rough ceiling, as no path was searched: the equilibrium constant, times the rate at which the two products would rejoin if every collision of hard spheres 5 Å across did so, and at most kT/h. A barrier to rejoining, a change of spin or the need to line up makes the real rate lower, perhaps by powers of ten. It's the forward rate alone, in the high-pressure limit, so a small molecule at a reactor's pressure can be far slower, and a surface far faster. The rates aren't checked against measurements, and an error of 10 kJ/mol changes one 8-fold at 300 °C. The methods share their entropies, whose error can be tenfold too, and isn't in the spread.", "200 °C": {"log10_of_the_rate_per_s": {"ωB97M-V": -38.8, "PBE0-D3(BJ)": -36.1, "r²SCAN-D4": -34.3, "ωB97M(2)": -38.2, "CCSD(T)": -37.2}, "spread_across_methods_in_powers_of_ten": 4.5, "in_ωB97M-V": {"set_by": "the products' parting", "ΔH_kJ_per_mol": 524, "log10_of_the_prefactor_of_exp(−ΔH/RT)_per_s": 19.0}}, "300 °C": {"log10_of_the_rate_per_s": {"ωB97M-V": -28.7, "PBE0-D3(BJ)": -26.5, "r²SCAN-D4": -25.0, "ωB97M(2)": -28.3, "CCSD(T)": -27.4}, "spread_across_methods_in_powers_of_ten": 3.7, "in_ωB97M-V": {"set_by": "the products' parting", "ΔH_kJ_per_mol": 523, "log10_of_the_prefactor_of_exp(−ΔH/RT)_per_s": 19.0}}, "400 °C": {"log10_of_the_rate_per_s": {"ωB97M-V": -21.7, "PBE0-D3(BJ)": -19.8, "r²SCAN-D4": -18.5, "ωB97M(2)": -21.3, "CCSD(T)": -20.5}, "spread_across_methods_in_powers_of_ten": 3.2, "in_ωB97M-V": {"set_by": "the products' parting", "ΔH_kJ_per_mol": 522, "log10_of_the_prefactor_of_exp(−ΔH/RT)_per_s": 18.9}}}, "species": [{"species": "B(NH2)(NMe2)2", "name": "aminobis(dimethylamino)borane", "formula": "C4H14BN3", "spin": "singlet", "starts_relaxed": {"by the learned potential": 32, "by DFT, until clearly higher": 1}, "in_PBE0-D3(BJ)": {"bonds_to_the_centre": [{"ligand": "NH2", "count": 1, "distances_Å": {"B–N": 1.427}, "bond_order": 1.17, "relaxed_force_constant_N_per_m": 550, "ligand's_intrinsic_charge_e": -0.13}, {"ligand": "NMe2", "count": 2, "distances_Å": {"B–N": 1.435}, "bond_order": 1.11, "relaxed_force_constant_N_per_m": 523, "ligand's_intrinsic_charge_e": -0.13}], "angles_degrees": {"N–B–N": [120, 121]}, "centre's_charge_e": {"intrinsic": 0.39, "Bader": 2.25}, "dipole_moment_D": 0.54, "highest_filled_level_eV": -5.71, "orbital_gap_eV": 5.47, "zero_point_energy_kJ_per_mol": 518.3, "entropy_at_298_K_J_per_mol_K": 415, "strongest_harmonic_infrared_bands_[cm⁻¹,km/mol]": [[1442, 199], [1558, 248], [1629, 175], [2969, 212], [2982, 212]], "atoms_Å": "B 0.000 0.000 0.000; N 1.370 0.281 0.284; H 1.916 -0.253 0.933; H 1.877 1.030 -0.146; C -0.435 2.373 -0.724; N -0.802 0.985 -0.667; C -1.864 0.648 -1.577; H 0.013 2.652 -1.690; H 0.273 2.614 0.068; H -1.315 3.012 -0.584; H -1.633 0.994 -2.594; H -2.818 1.111 -1.289; H -2.005 -0.430 -1.620; C 0.252 -2.410 0.685; N -0.560 -1.264 0.384; C -1.931 -1.426 0.788; H 0.365 -2.576 1.768; H -0.195 -3.321 0.268; H 1.244 -2.303 0.247; H -2.472 -0.487 0.690; H -2.450 -2.190 0.193; H -1.995 -1.738 1.839"}}, {"species": "B(NMe2)2", "name": "bis(dimethylamido)boron", "formula": "C4H12BN2", "spin": "doublet", "⟨S²⟩_in_ωB97M-V": 0.752, "starts_relaxed": {"by the learned potential": 32, "by DFT, until clearly higher": 1}, "in_PBE0-D3(BJ)": {"bonds_to_the_centre": [{"ligand": "NMe2", "count": 2, "distances_Å": {"B–N": 1.402}, "bond_order": 1.27, "relaxed_force_constant_N_per_m": 597, "ligand's_intrinsic_charge_e": -0.07}], "angles_degrees": {"N–B–N": [130]}, "centre's_charge_e": {"intrinsic": 0.14, "Bader": 1.55}, "centre's_intrinsic_spin_population": 0.91, "dipole_moment_D": 1.54, "highest_filled_level_eV": -4.62, "orbital_gap_eV": 4.05, "zero_point_energy_kJ_per_mol": 443.4, "entropy_at_298_K_J_per_mol_K": 392, "strongest_harmonic_infrared_bands_[cm⁻¹,km/mol]": [[1171, 118], [1442, 99], [1593, 358], [2999, 352], [3041, 149]], "atoms_Å": "B 0.000 0.000 0.000; C -2.283 0.963 0.048; N -1.232 0.177 0.646; C -1.625 -0.465 1.880; H -1.943 1.362 -0.906; H -2.570 1.802 0.693; H -3.179 0.355 -0.126; H -2.582 -0.983 1.745; H -0.886 -1.205 2.181; H -1.754 0.254 2.698; C 1.622 -0.373 1.903; N 1.231 -0.434 0.513; C 2.283 -0.893 -0.360; H 0.882 0.170 2.487; H 1.749 -1.371 2.341; H 2.579 0.152 2.002; H 1.945 -0.851 -1.394; H 2.569 -1.927 -0.130; H 3.180 -0.269 -0.259"}}, {"species": "NH2", "name": "aminyl radical", "formula": "H2N", "smiles": "[NH2]", "spin": "doublet", "⟨S²⟩_in_ωB97M-V": 0.753}], "run_times": ["search over shapes, conformers and spins, with the learned potential OrbMol-v2, 3 runs (3 to 22 atoms): 13 to 66 s each on 4 vCPUs (AMD EPYC).", "PBE0-D3(BJ) relaxations and vibrations, in the DFT code, 2 runs (19 to 22 atoms): 91 to 105 s each on 8 vCPUs (AMD EPYC).", "single points in four functionals, with PBE0's charges and bond orders, in the DFT code, 2 runs (19 to 22 atoms): 53 to 103 s each on 8 vCPUs (AMD EPYC).", "PBE0-D3(BJ) relaxations and vibrations, in the DFT code (3 atoms): 11 s on 4 vCPUs (AMD EPYC).", "single points in four functionals, with PBE0's charges and bond orders, in the DFT code (3 atoms): 13 s on 4 vCPUs (AMD EPYC).", "CCSD(T) in a triple-zeta basis, and MP2 in a quadruple-zeta one, in the DFT code, 2 runs (19 to 22 atoms): 432 to 1,073 s each on 16 vCPUs (AMD EPYC).", "CCSD(T) in a triple-zeta basis, and MP2 in a quadruple-zeta one, in the DFT code (3 atoms): 6 s on 4 vCPUs (AMD EPYC).", "PBE0-D3(BJ) single points of the two unrelaxed fragments, in the DFT code (19 atoms): 11 s on 4 vCPUs (AMD EPYC)."]}